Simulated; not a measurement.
{"subject": "Segregation of O as an interstitial to the coherent interface of C54 TiSi2(001) with O-terminated α-quartz SiO2(0001)", "series": ["Guests as interstitials at the coherent interface of C54 TiSi2(001) with O-terminated α-quartz SiO2(0001), in which the guest changes", "O as an interstitial at the interfaces of TiSi2 (C54), in which the other material or the faces that meet changes"], "method": "Plane-wave PAW r²SCAN, at a cutoff of 540 eV, with no spin–orbit coupling, zero-point energy or entropy. The periodic cell has 108 sites and one guest for every 0.59 nm² of the interface, 8.2 Å from its images. Its size is fixed, and its second interface, whose atoms are held, is 12.8 Å away across the TiSi2. The learned potential PET-MAD proposed forms at the interface from 66 starts. r²SCAN relaxed 6 of those forms, mostly the likeliest to be lowest. The perfect crystal, in a cell of 96 sites, was searched likewise. The potential also started the guest on the host's sites, with that atom pushed into a hole or onto the face, and in further holes. Forms that DFT found lower from those are included. Throughout, the perfect crystal included, the guest is an added atom. It may prefer another sort of site, which isn't compared here. A guest beside a vacancy wasn't tried, and a large one may lie lower there. Nor was it tried on the sites of the SiO2 or inside that, where it may lie lower. Relaxations ran to 0.015 eV/Å, looser than the program's default, on 6 k-points with a Gaussian smearing of 0.25 eV. Each energy is a single point on 41 k-points, at a smearing of 0.15 eV, with a search for lower electronic states, extrapolated to no smearing. In those the program solves a few k-points and interpolates to the rest, which isn't its default, and the search's trials take a coarser mesh. The other cells' meshes are about as dense. The other methods are such single points on r²SCAN's lowest structures, scaled to their own volume of TiSi2: PBEsol (510 eV, lengths × 0.996) and RPBE (510 eV, lengths × 1.0114). Neighbours are an element's atoms up to 1.25 times as far as its nearest. A Bader charge is left out where the program warned that the basins are ill-defined. A segregation energy is a form's energy less that of the guest's lowest form in the perfect crystal, so a negative one means that the interface binds it. Whether the guest would dissolve or precipitate isn't tested.", "known_errors": "In our tests on 6 cases at interfaces, twice the area moved the lowest segregation energy by 0.04 eV on average (8% of the mean size, and at most 0.11 eV), and the change in the work of separation by 0.07 eV on average (8% of the mean size, and at most 0.18 eV). Harder searches on other potentials found a form over 0.05 eV lower, in the bulk or at the interface, in none of 20 random cases, and on the faces in 4 of 20. None of those tests had a compound wire or SiO2. An added guest in a conducting compound has many forms. ", "lab_check": "Too few measurements could be compared to pass or fail our segregation energies at interfaces. Against the only one, a loosely measured enthalpy at Al's interface with Al₂O₃, r²SCAN bound the guest too weakly, by 57% of the measured size.", "clean_interface": {"method": "r²SCAN", "surface_cells_of_wire_and_partner": [1, 1], "angle_between_their_shortest_lattice_vectors_deg": 0.1, "wire_strain_percent": 0, "partner_principal_strains_percent": [-2.9, -3.4], "wire_thickness_A": 12.8, "partner_thickness_A": 11.4, "wire_atoms_in_a_full_layer": 9, "wire_atoms_added_at_the_interface": -6, "wires_outer_layers": [{"atoms": 3, "spacing_from_the_partners_first_layer_A": 0.36}, {"atoms": 9, "spacing_from_the_partners_first_layer_A": 2.23}], "pairs_across_the_interface": {"Si-O": {"shortest_A": 1.65, "within_2.12_A": {"pairs_per_nm2": 6.8, "mean_A": 1.7}}, "Si-Si": {"shortest_A": 2.88}, "Ti-O": {"shortest_A": 1.94, "within_2.71_A": {"pairs_per_nm2": 11.9, "mean_A": 2.22}}, "Ti-Si": {"shortest_A": 2.91, "within_3.25_A": {"pairs_per_nm2": 3.4, "mean_A": 3.07}}}, "work_of_separation_J_m2": 6.42, "parted_face": "The faces keep the interface's own arrangement or number of atoms, so they aren't both perfect.", "work_of_adhesion_against_a_perfect_face_J_m2": 6.09, "work_of_parting_one_layer_within_the_wire_J_m2": 3.26, "bonds_that_the_partners_bare_face_formed_A": {"O-O": [1.61, 1.61, 1.61]}, "found_by": "learned potentials' searches over translations and the number of the wire's formula units, with the lowest forms relaxed in r²SCAN. The orientation and termination were chosen, and the interface was kept sharp."}, "in_the_perfect_crystal": [{"form": "interstitial", "r²SCAN": {"nearest_site_of_the_clean_cell_A": 1.44, "guest_to_neighbours_A": {"Si": [1.75, 1.76], "Ti": [1.94, 2.35, 2.35]}, "guest_Voronoi_volume_A3": 9.5, "largest_move_of_the_host_A": 0.37, "guest_Bader_charge_e": -1.71}}, {"form": "interstitial", "r²SCAN": {"nearest_site_of_the_clean_cell_A": 1.26, "guest_to_neighbours_A": {"Si": [1.68, 1.68], "Ti": [2.24, 2.24]}, "guest_Voronoi_volume_A3": 9.8, "largest_move_of_the_host_A": 0.45, "guest_Bader_charge_e": -1.77, "above_the_lowest_eV": 0.04}}], "at_the_interface": [{"form": "interstitial, 0.4 Å from the plane, towards the SiO2", "such_places_per_nm2": 1.7, "r²SCAN": {"nearest_site_of_the_clean_cell_A": 1.21, "guest_to_neighbours_A": {"Si": [1.65, 1.85], "Ti": [2.0]}, "guest_Voronoi_volume_A3": 11.9, "largest_move_of_the_host_A": 0.46, "guest_Bader_charge_e": -1.65, "segregation_energy_eV": -2.89}}, {"form": "interstitial, 0.2 Å from the plane, towards the SiO2", "such_places_per_nm2": 1.7, "r²SCAN": {"nearest_site_of_the_clean_cell_A": 1.37, "guest_to_neighbours_A": {"Si": [1.62, 1.7]}, "guest_Voronoi_volume_A3": 13.2, "largest_move_of_the_host_A": 0.3, "segregation_energy_eV": -2.84}}, {"form": "interstitial, on the plane", "such_places_per_nm2": 1.7, "r²SCAN": {"nearest_site_of_the_clean_cell_A": 1.44, "guest_to_neighbours_A": {"Si": [1.7, 1.71], "Ti": [2.28]}, "guest_Voronoi_volume_A3": 13.8, "largest_move_of_the_host_A": 0.54, "guest_Bader_charge_e": -1.69, "segregation_energy_eV": -2.43}}, {"form": "interstitial, on the plane", "such_places_per_nm2": 1.7, "r²SCAN": {"nearest_site_of_the_clean_cell_A": 1.5, "guest_to_neighbours_A": {"Si": [1.64, 1.68]}, "guest_Voronoi_volume_A3": 14.6, "largest_move_of_the_host_A": 0.45, "guest_Bader_charge_e": -1.71, "segregation_energy_eV": -2.26}}, {"form": "interstitial, on the plane", "such_places_per_nm2": 1.7, "r²SCAN": {"nearest_site_of_the_clean_cell_A": 1.78, "guest_to_neighbours_A": {"Si": [1.67, 1.75]}, "guest_Voronoi_volume_A3": 12.8, "largest_move_of_the_host_A": 1.33, "guest_Bader_charge_e": -1.67, "segregation_energy_eV": -2.18}}], "lowest_form": {"segregation_energy_eV": {"r²SCAN": -2.89, "PBEsol": -2.61, "RPBE": -2.72}, "agreement": "The methods agree on the sign. In r²SCAN, PBEsol and RPBE the interface binds the guest. They span 0.28 eV, or 10% of the largest."}, "cohesion": {"method": "The cell is parted between its two materials by 13 Å of vacuum, with a dipole correction, and relaxed. The change in the work of separation is the guest's energy on the faces less that in its lowest form at the interface (Rice and Wang's measure), so a positive one strengthens it and a negative one embrittles it. This is ideal brittle parting, with no plasticity, and it matters only as far as the guest gathers there. r²SCAN relaxed 6 of the potential's forms on the faces. The two materials stay joined at the cell's second interface.", "lab_check": "This sort missed its lab check, of the sign of a guest's effect on adhesion. With the guest in the lowest form that counted on either face, r²SCAN (in some cases r²SCAN+rVV10) had the right sign in 12 of 13 cases where it lowers a measured adhesion, and in 6 of 11 where it raises one (3 of 11 before we found values on oxides' faces unsound, and stopped counting them). With the guest kept on the wire's face those were 9 of 13 and 9 of 11. Most of the measurements are loose, and a bare face can be far more reactive than a real one.", "doubts": ["The bare oxygen-rich face is far more reactive than a real one, and the lowest way of pairing its oxygens wasn't searched for.", "Some of these results are doubtful; see the notes after them."], "with_the_guest_on_the_face_of_the_wire": {"form": "added, in the outermost plane of the face of TiSi2", "r²SCAN": {"guest_to_neighbours_A": {"Ti": [1.81, 1.86]}, "largest_move_of_the_host_A": 0.22, "guest_Bader_charge_e": -1.12, "change_in_work_function_eV": 0.61, "segregation_energy_eV": -4.14}, "change_in_work_of_separation_eV_per_guest": {"r²SCAN": -1.25, "PBEsol": -1.47, "RPBE": -1.5}, "at_this_coverage": {"r²SCAN": {"J_m2": -0.34, "percent_of_the_clean_work": -5.3}}, "agreement": "The methods agree on the sign. In r²SCAN, PBEsol and RPBE it lowers the work of this parting, which may not be the easiest. They span 0.25 eV, or 17% of the largest."}, "with_the_guest_on_the_face_of_the_other_material": "No value is given. That parting may be the easier one.", "notes_on_the_results": {"doubts": ["Relaxed again without the guest, the host of the form on the TiSi2 ends in another form, 0.34 eV below the clean parted cell in r²SCAN. The guest's energies there count from that host. If it takes that form only once the guest has gone, they're too high by as much.", "In r²SCAN and RPBE, on the faces, the cell without the guest is magnetic, which may be an artefact.", "The clean TiSi2 parts more easily within itself, so this isn't where the joint would break, and its own atoms may also gain by staying on the other face.", "So its faces are metastable, and the value of a guest that disturbs them is unsure by up to about 1.6 eV."]}}, "structure": {"about": "The lowest form at the interface, relaxed in r²SCAN, in Å, from the guest outwards. The interface is normal to z.", "cell": [[7.115, 4.132, 0.0], [-7.158, 4.132, 0.0], [-1.769, 0.437, 24.259]], "atoms": "O 0.00 0.00 0.00; Si 1.23 1.08 0.19; Si 0.01 -0.27 -1.83; Ti -0.15 -1.98 0.23; O 0.35 2.46 0.48; O 2.05 0.60 1.51; O -0.83 -0.74 2.42; O -2.11 -1.68 0.38; O 2.36 -1.84 0.54; Si -2.34 -0.89 1.80; Si 2.25 1.29 -1.82; Ti -0.06 2.68 -1.78; Si -2.39 1.43 -1.74; Si 2.53 -0.89 1.91; Ti -2.35 -1.62 -1.67; Ti 2.30 -1.55 -1.88; O -3.11 0.48 1.40; Si -0.03 -2.95 -1.94; O -0.20 -3.44 1.39; O 1.57 -1.50 3.04; Si 0.21 3.38 1.86; Si 0.09 -1.29 3.66; Si -3.80 0.93 -0.04; O -0.74 2.62 2.92; Ti -1.23 0.54 -3.86; Si 1.15 -0.87 -3.99; Si 1.16 1.98 -3.94; O -3.13 -1.67 2.96; Si -1.22 -2.20 -3.94; O 4.03 -0.83 2.41; O 0.09 -0.25 4.88; O 1.98 1.38 4.25; O -0.41 -2.70 4.23; Si -2.18 2.78 3.62; Si -4.80 -0.27 -1.73; O -2.69 1.38 4.21; Si 4.84 -0.22 -1.91; Ti 3.51 0.54 -3.91; Si -3.59 -0.85 -3.87; Ti 1.24 -3.59 -3.95; Si 1.07 0.88 5.49; Si 3.59 -2.22 -3.90; Si -4.55 -1.38 3.68; O -5.46 -0.72 2.52; Ti 1.15 0.56 -6.06; Si -1.25 -0.84 -6.04; O 0.15 2.05 6.08; Si -1.19 1.92 -6.05; Si -1.28 -3.26 5.48; Si 1.20 -2.19 -6.08; Si -3.58 0.87 5.47; O -4.47 -0.35 4.91; O -2.24 -2.12 6.09; O 2.60 -2.12 6.04; O 4.95 -0.31 4.85; O 2.04 0.33 6.66; Si 1.11 3.30 -6.07; Si 3.52 -0.85 -6.04; Ti -3.60 0.53 -6.04; O -2.61 0.39 6.66; Si 5.91 -0.83 -3.98; Si 3.57 1.95 -6.04; O -0.28 -3.75 6.64; Si -2.12 -1.02 7.28; Si 2.63 -1.04 7.26; O -0.61 -0.88 7.78; Si 0.23 3.14 7.28; Si -0.07 1.22 -8.20; Ti -0.02 -1.52 -8.17; Ti 5.91 0.55 -6.07; Si -2.37 -0.13 -8.17; Si 2.39 -0.14 -8.17; O 1.76 -1.53 8.53; O 4.13 -0.85 7.79; Ti 2.34 2.61 -8.18; O -0.65 2.67 8.55; Si 2.34 -2.91 -8.20; Si 0.25 -1.37 9.07; O -3.00 -1.46 8.55; O -5.38 -0.83 7.80; Si 4.68 1.23 -8.20; Ti 4.74 -1.52 -8.17; Si -2.17 2.79 9.07; O 2.14 1.43 9.76; O -0.23 -2.73 9.77; O -2.62 1.42 9.76; Si -4.52 -1.33 9.08; O 0.14 -0.22 10.24; Si -0.04 -0.12 -10.32; Si 2.34 1.19 -10.28; Si -2.42 1.19 -10.28; Ti -0.05 2.62 -10.37; Si -0.02 -2.94 -10.28; Ti 2.35 -1.51 -10.36; Ti -2.41 -1.51 -10.36; Si 7.14 -0.14 -8.19; O -4.63 -0.20 10.26; Si 4.72 -0.12 -10.31; O 4.87 -0.20 10.25; Si -4.80 -0.12 -10.31; Ti 1.79 0.91 11.54; Si -0.66 -0.28 11.75; Ti -2.97 0.90 11.54; Ti -0.57 -3.23 11.55; Si -0.41 2.32 11.95; Si 1.98 -1.80 11.96; Si -2.77 -1.80 11.95; Si 4.09 -0.28 11.76; Si -5.42 -0.28 11.77"}, "run_times": ["relaxations with the learned potential PET-MAD, which propose the guest's sites, 4 runs (96 to 108 atoms): 152 to 441 s each on 16 vCPUs (AMD EPYC, Intel Xeon).", "r²SCAN relaxation, 32 runs (96 to 109 atoms): 93 to 5,877 s each on 8 vCPUs (AMD EPYC, Intel Xeon).", "r²SCAN single point, with a search for lower electronic states, in the DFT code, 8 runs (96 to 109 atoms): 325 to 2,117 s each on 8 vCPUs (AMD EPYC, Intel Xeon).", "PBEsol stresses of the perfect crystal, for its lattice, in the DFT code (6 atoms): 76 s on 16 vCPUs (AMD EPYC).", "PBEsol single point, with a search for lower electronic states, in the DFT code, 5 runs (96 to 109 atoms): 181 to 1,229 s each on 8 vCPUs (AMD EPYC, Intel Xeon).", "RPBE stresses of the perfect crystal, for its lattice, in the DFT code (6 atoms): 59 s on 16 vCPUs (AMD EPYC).", "RPBE single point, with a search for lower electronic states, in the DFT code, 4 runs (96 to 109 atoms): 165 to 318 s each on 8 vCPUs (AMD EPYC).", "r²SCAN single point, with a search for lower electronic states, in the DFT code, in which at least one calculation stopped for want of memory (109 atoms): 858 s on 8 vCPUs (Intel Xeon).", "r²SCAN single point, with a search for lower electronic states, in the DFT code, 5 runs (108 to 109 atoms): 36 to 51 s each on one H100.", "r²SCAN single point, with a search for lower electronic states, in the DFT code (108 atoms): 41 s on one H200.", "PBEsol single point, with a search for lower electronic states, in the DFT code, in which at least one calculation stopped for want of memory: 105 s on 8 vCPUs (AMD EPYC).", "PBEsol single point, with a search for lower electronic states, in the DFT code, 3 runs (108 to 109 atoms): 22 to 40 s each on one H100.", "RPBE single point, with a search for lower electronic states, in the DFT code, in which at least one calculation stopped for want of memory, 2 runs: 96 to 141 s each on 8 vCPUs (AMD EPYC, Intel Xeon).", "RPBE single point, with a search for lower electronic states, in the DFT code, 4 runs (108 to 109 atoms): 22 to 35 s each on one H100.", "PBEsol single point, with a search for lower electronic states, in the DFT code (108 atoms): 22 s on one H200.", "RPBE single point, with a search for lower electronic states, in the DFT code (108 atoms): 28 s on one H200."]}